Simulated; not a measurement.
{"step": "SiBr2I* → SiBr2* + I*", "face": "ScSi(010)", "about": "Part of a network of reactions for the thermal atomic layer deposition of ScSi on itself. The slab was cut from the crystal at rev-vdW-DF2's lattice (a = 3.975, b = 9.870, c = 3.658 Å), and is 7.6 Å thick, with its lowest 50% of atoms held and Sc and Si outermost. In rev-vdW-DF2 it had the lowest surface energy of 26 endings of 9 low-index faces that aren't polar, each in its smallest cell, at chemical potentials midway between those of the film's equilibria with its two neighbouring solids. In rev-vdW-DF2's tests of this slab with Cl, CO and an adatom, a finer k-mesh than the energies' moved an energy of adsorption by up to 0.01 eV (0.6%), a wider cell (where the site was the same) by 0.007 eV (0.3%), and more held layers by 0.02 eV (1.1%), where the percentages are of those energies' mean size. Its low work function can bring the program's warning of density in the vacuum, but 7.5 Å more vacuum moved the energies of HN(CH₃)₂, CH₃ and Br by at most 0.001 eV (0.1% of their binding).", "method": "Plane-wave PAW DFT in our DFT code. rev-vdW-DF2 made the structures and vibrations, from starts that learned potentials proposed, and r²SCAN+rVV10, optB88-vdW and RPBE are single points on those structures. optB88-vdW is close kin to rev-vdW-DF2, so their agreement shows little, and RPBE has no dispersion, so it binds large fragments too weakly. A star marks what is adsorbed. Each fragment is alone in its cell on a clean face, where a film that grows is crowded and rough. Energies are electronic, with no zero-point energy unless they say so. The slab is Sc32Si32, with its lowest 32 atoms held, in a cell of 1.16 nm² by 25 Å, with a dipole correction. Its k-mesh is 2×2 shifted for structures and 3×3 for energies, which are extrapolated from a Gaussian smearing of 0.2 eV. Each energy had a search for lower electronic states. rev-vdW-DF2's also tested for a magnet, and the other methods have spin only where it found one. Wavenumbers are with the slab held still, so by the reduced mass the stretch of a bond to one of its atoms is too low, by up to about half where that atom is much the lighter. Reactants and products are each at their lowest found, and apart, from runs that aren't among those timed here. Atoms count as bonded within 1.22 times the sum of their covalent radii plus 0.1 Å, and hollows of different stacking aren't told apart.", "search": "The learned potential PET-MAD began 18 scans and 40 guesses with the bonds half made, and refined the lowest, which it also tried at 24 other places. Another learned potential climbed from 32 copies of the lowest tops. DFT tried 3 of the lowest paths, and a lower one may exist. Moves between sites and conformers are taken to be faster than the step. One calculator jumped between all these structures, which is the likely cause of any warning on its trajectory's energy.", "known_errors": ["Against 15 barriers of small molecules on Ru, Rh, Ir and NiAl, derived from measurements (three are those of functionals that match molecular beams, one of them RPBE), the mean absolute error was 0.41 eV (46% of the mean size) in rev-vdW-DF2, 0.50 (55%) in r²SCAN+rVV10, 0.35 (39%) in optB88-vdW and 0.16 (18%) in RPBE. On average rev-vdW-DF2 put the 7 from the gas 0.56 eV (77%) too low, the 5 splittings on the surface 0.29 eV (31%) too low and the 3 recombinations 0.28 eV (22%) too high. In rev-vdW-DF2, 29 differences between them of over 0.2 eV (0.87 on average) were 58% off, and 86% had the right sign. So rev-vdW-DF2 missed our pass mark (0.2 eV and 25%, with differences under 50% off and 85% right in sign). RPBE met it. Trends between faces are barely tested. No measured case had a halogen, a precursor or a large ligand, or was on Mo or a silicide.", "A random 162 steps were searched again on PET-MAD alone, about three times as hard and from another seed. In rev-vdW-DF2 its top was over 0.1 eV lower (about 14% of a typical barrier) in 24, and that much higher in 11. Only 10 of the lower ones were converged saddles that lead to the products, and those were at most 0.5 eV lower.", "As a test of the program alone, VASP made r²SCAN+rVV10 single points on the same structures for 1099 steps of smaller fragments without spin. Its barriers differed from our DFT code's by a mean 0.004 eV (0.6% of their mean size), and by at most 0.03."], "outcome": "The top is a saddle that was converged on DFT's forces, with a negative curvature along its mode. DFT relaxations from its two sides gave the structures before and after it. Those could stop at 0.05 eV/Å, so either may be a shelf and no true minimum. The saddle's mode hardly changes the reacting Si–I distance, so it's mainly another motion, such as a turn, a slide or an approach to the slab.", "top_above_the_reactants_eV": {"rev-vdW-DF2": 0.12, "r²SCAN+rVV10": 0.14, "optB88-vdW": 0.08, "RPBE": 0.15, "range": "0.07 eV, 57% of their mean size (0.06 eV without RPBE)"}, "reaction_energy_eV": {"rev-vdW-DF2": -1.32, "r²SCAN+rVV10": -1.4, "optB88-vdW": -1.35, "RPBE": -1.28, "range": "0.12 eV, 9% of their mean size (0.08 eV without RPBE)", "signs": "agree"}, "rates": {"about": "By transition-state theory, at kT/h over the highest in free energy of the top and the two sides, with no tunnelling, diffusion or count of equivalent paths. Where two fragments meet, a constant is per site, and is to be multiplied by both coverages. The adsorbate's atoms vibrate harmonically on a rigid slab, with imaginary modes and those under 50 cm⁻¹ raised to that, which understates the entropy of what is loosely bound.", "°C": [200, 300, 400], "forward": {"rev-vdW-DF2_zero_point_change_to_the_top_eV": -0.01, "rev-vdW-DF2_prefactor_over_the_top_at_300_°C_per_s": "4.7e+12", "log10_rate_constant_per_s": {"rev-vdW-DF2": [11.5, 11.7, 11.9], "r²SCAN+rVV10": [11.3, 11.5, 11.7], "optB88-vdW": [11.9, 12.0, 12.1], "RPBE": [11.1, 11.4, 11.6], "range": [0.8, 0.6, 0.5], "range_without_RPBE": [0.6, 0.5, 0.4]}}, "backward": {"rev-vdW-DF2_zero_point_change_to_the_top_eV": 0.0, "rev-vdW-DF2_prefactor_over_the_top_at_300_°C_per_s": "3.3e+12", "log10_rate_constant_per_s": {"rev-vdW-DF2": [-2.8, -0.1, 1.8], "r²SCAN+rVV10": [-3.9, -1.0, 1.0], "optB88-vdW": [-2.7, 0.0, 1.8], "RPBE": [-2.7, 0.0, 1.8], "range": [1.2, 1.0, 0.8], "range_without_RPBE": [1.2, 1.0, 0.8]}}}, "in_rev-vdW-DF2": {"apart": {"SiBr2I*": "Br to 1 Sc; Si to 1 Sc; I to 2 Sc", "SiBr2*": "Br to 2 Sc (×2); Si to 4 Sc and 1 Si", "I*": "I to 2 Sc"}, "along_the_path": {"before": {"eV_against_the_top_on_the_structures_mesh": -0.08, "parting_Si2–I4_Å": 2.82, "bonded": "Br to 1 Sc; Si to 1 Sc; I to 2 Sc"}, "top": {"eV_against_the_top_on_the_structures_mesh": 0.0, "parting_Si2–I4_Å": 3.26, "bonded": "Br to 1 Sc; Si to 2 Sc; I to 2 Sc"}, "after": {"eV_against_the_top_on_the_structures_mesh": -2.13, "parting_Si2–I4_Å": 4.08, "bonded": "Br to 2 Sc (×2); Si to 4 Sc and 1 Si; I to 2 Sc"}}, "at_the_top": {"bonds_to_the_slab_Å": {"Br1–Sc(s)": [2.69], "Si2–Sc(s)": [2.6, 3.29], "I4–Sc(s)": [2.94, 3.04]}, "own_bonds_Å": {"Br1–Si2": 2.67, "Si2–Br3": 2.28}, "bader_charge_e": -1.39, "bader_charges_e": {"Br1": -0.62, "Si2": 0.46, "Br3": -0.64, "I4": -0.6}, "work_function_eV": {"clean": 2.93, "with_it": 4.29}, "d_band_centre_of_the_bonded_atoms_when_clean_eV": 1.38, "largest_move_of_a_slab_atom_Å": 0.22, "wavenumbers_cm-1": "45i 30 36 42 54 57 71 90 99 138 166 395", "structure_Å": "Br1 0.00 0.00 2.72; Si2 0.91 2.45 2.19; Br3 1.24 3.38 4.24; I4 -2.24 3.20 2.57; Sc(s) -0.28 -0.83 0.17; Sc(s) -0.81 4.42 0.18; Sc(s) 2.18 1.83 0.01; Sc(s) -3.20 1.88 0.12"}}, "notes": ["Past the top further bonds part, to give SiBr* + Br* + I*, so the path doesn't end at the equation's products, and any backward rate follows only from detailed balance."], "run_times": ["a search for a fragment's poses with the learned potential PET-MAD (68 atoms): 666 s on 16 vCPUs (Intel Xeon).", "a search for a step's saddles with the learned potential PET-MAD (68 atoms): 1,407 s on 16 vCPUs (Intel Xeon).", "rev-vdW-DF2 search for a saddle and its ends in our DFT code, with the learned potential PET-MAD choosing the steps, 2 runs (68 atoms): 944 to 1,068 s each on 16 vCPUs (Intel Xeon).", "rev-vdW-DF2 relaxation of a slab in our DFT code (64 atoms): 66 s on 16 vCPUs (Intel Xeon).", "rev-vdW-DF2 single point on a slab in our DFT code, with a search for lower electronic states, 3 runs (64 to 68 atoms): 26 to 242 s each on 16 vCPUs (AMD EPYC, Intel Xeon).", "r²SCAN+rVV10 single point on a slab in our DFT code, with a search for lower electronic states, 2 runs (64 to 68 atoms): 99 to 101 s each on 16 vCPUs (AMD EPYC).", "optB88-vdW single point on a slab in our DFT code, with a search for lower electronic states, 2 runs (64 to 68 atoms): 34 to 58 s each on 16 vCPUs (AMD EPYC).", "RPBE single point on a slab in our DFT code, with a search for lower electronic states, 2 runs (64 to 68 atoms): 46 to 48 s each on 16 vCPUs (Intel Xeon).", "searches for saddles and their ends with a learned potential, and not DFT (68 atoms): 17 s on one shared H100.", "rev-vdW-DF2 force constants of an adsorbate by finite differences in our DFT code (68 atoms): 288 s on 16 vCPUs (AMD EPYC)."]}